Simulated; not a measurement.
{"formula": "EuPt2(SO4)4", "space_group": "C2/m", "property": "band gap", "method": {"name": "HSE06, without phonons or spin–orbit coupling", "program": "dft", "known_error": "We have no test on trivalent europium, whose empty 4f level may set the gap, and in our tests on three chalcogenides of divalent europium, whose gaps start from 4f levels, HSE06 was 1 to 1.5 eV narrower than the measured gap."}, "notes": ["HSE06 with spin–orbit coupling isn't set up here for magnets.", "Spin–orbit coupling, which is left out, splits a partly filled f shell, and may change this gap markedly.", "Coordinates of k are in the reciprocal axes of the conventional cell.", "The remaining notes are on the crystal's structure and ground state.", "r²SCAN can make the volume of a compound of divalent Eu 5% too small. It also binds trivalent Eu too weakly, by about 0.6 eV for each Eu atom beyond its usual error, in our test against measurement.", "r²SCAN can choose the wrong magnetic order in a metal."], "caution": "Some of these results are doubtful; see the notes after them.", "structure": {"cell": {"a": 9.075, "b": 8.987, "c": 8.747, "beta": 111.66}, "sites": [["Eu", "2a", 0, 0, 0], ["Pt", "2c", 0, 0, 0.5], ["Pt", "2d", 0, 0.5, 0.5], ["S", "8j", 0.1607, 0.2492, 0.7401], ["O", "8j", 0.0153, 0.3483, 0.6683], ["O", "8j", 0.1364, 0.1595, 0.866], ["O", "8j", 0.1653, 0.1527, 0.599], ["O", "8j", 0.1954, 0.1632, 0.2048]], "relaxed_in": "r²SCAN", "starting_structure": "a guess, made by putting other elements into another crystal's structure, and relaxing or resizing it with learned potentials"}, "values": {"band_gap_eV": 0.17, "gap_type": "direct", "valence_top_at": "zone-boundary point k = (0.5, 0.5, −0.5)", "conduction_bottom_at": "zone-boundary point k = (0.5, 0.5, −0.5)", "least_direct_gap_eV": 0.17, "band_gap_with_spin_orbit_eV": null}, "ground_state": {"method": "r²SCAN", "program": "dft", "energy_above_hull_meV_per_atom": 0, "band_gap_eV": 0.0, "band_gap_with_spin_orbit_eV": 0.0, "magnetic_order": "ferrimagnetic", "kind_of_order_is_decided_in_this_method": false}, "notes_on_the_results": {"notes": ["Both edges belong to the majority spin.", "The conduction bands are as low at the zone-boundary point k = (0, 0, 0.5), to within 0.01 eV.", "HSE06 can hold up moments and open a false gap in a compound of a 4d or 5d metal that is really a metal, as many ruthenates and molybdates are.", "The remaining notes are on the crystal's structure and ground state.", "Its Eu has a moment of about 6 μB, which marks it as trivalent, or nearly so. The real trivalent ion has no moment in its ground state, since its orbital moment, which is left out here, cancels its spin. r²SCAN also puts its one empty majority-spin 4f level at or just above the Fermi level, which closes any real gap or makes it far too narrow.", "The magnetic order is undecided, since the lowest states are too close to rank with confidence.", "r²SCAN puts europium's filled 4f states too high, which often closes a gap, and then makes its magnetic order unreliable. In that functional the crystal's electrons nearly fill whole bands, so the real one may well be a semiconductor.", "Spin–orbit coupling takes the ground state's density of states at the Fermi level from 0.36 to 0.44 per eV per atom."]}, "run_times": {"this_property": ["HSE06 single point with band energies, 2 runs (23 atoms, 45 k-points, bands at 8 k-points, spin-polarised): 1.8 to 2.8 min each on 16 vCPUs (Intel Xeon).", "HSE06 single point with band energies (23 atoms, 45 k-points, bands at 8 k-points, spin-polarised): 88 s on 32 vCPUs (Intel Xeon).", "PBEsol+U single point, 2 runs (23 atoms, 9 k-points, spin-polarised): 11 to 19 s each on 4 vCPUs.", "PBEsol+U search for the lowest filling of the orbitals (23 atoms, 9 k-points, spin-polarised, light settings): 2.1 min on 4 vCPUs (Intel Xeon).", "Together these used 2.2 vCPU-hours."]}}